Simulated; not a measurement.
{"formula": "GeP4", "space_group": "P2_1/c", "property": "optical response and colour of a metal", "method": {"name": "r²SCAN", "program": "dft", "known_error": "In our tests on 21 metals, its reflectance near 633 nm missed the measured one by 4 percentage points in the median, but by 19 to 28 in copper, TiN and AuAl₂, and in an earlier test by 38 in VN."}, "notes": ["The spectrum is that of independent particles, without local fields or spin–orbit coupling. The free electrons' damping isn't calculated, but taken as 0.1 eV. The transitions between bands are smeared by 0.1 eV, and their lifetimes, which would smooth peaks and dips, are left out.", "A reflectance is a flat surface's at normal incidence, and the colour is that of its mirror reflection in daylight. They and ε are means over polarisations. The film is free-standing and has that mean ε, and the sunlight is AM1.5G. The sphere is far smaller than the wavelength, and a value for a range is a mean over photon energy. The dip is the lowest clear local minimum from 390 to 750 nm, and its place is only rough.", "The lowest plasmon is taken as the first energy at which ε₁ rises through zero with an ε₂ under 2, or under 5 if that zero is sharp."], "structure": {"cell": {"a": 5.296, "b": 4.782, "c": 7.869, "beta": 97.57}, "sites": [["Ge", "2a", 0, 0, 0], ["P", "4e", 0.2528, 0.2066, 0.7544], ["P", "4e", 0.4, 0.6183, 0.0976]], "relaxed_in": "r²SCAN", "starting_structure": "a calculated one from the Alexandria database"}, "values": {"unscreened_plasma_energy_of_free_electrons_eV": 2.04, "least_unscreened_plasma_energy_over_polarisations_eV": 1.58, "polarisation_of_plasmon_and_onset": "in the direction in which the crystal conducts best", "lowest_plasmon_eV": null, "interband_onset_eV": null, "reflectance_percent": {"450 nm": 46, "550 nm": 49, "633 nm": 50, "650 nm": 49}, "permittivity_at_633_nm": {"ε1": 14, "ε2": 22}, "dip_in_reflectance": {"wavelength_nm": 450, "reflectance_percent": 46}, "interband_ε2": {"0.5 eV": 21, "0.75 eV": 17, "1 eV": 18, "1.25 eV": 18, "1.5 eV": 18, "2 eV": 22, "3 eV": 18, "5 eV": 13}, "colour_CIELAB": {"L*": 76, "a*": 0, "b*": 3, "C*": 3}, "sunlight_absorbed_by_an_opaque_piece_percent": 52, "daylight_through_a_10_nm_film_percent": 21, "width_of_hyperbolic_range_eV": 0.0, "absorption_of_a_small_sphere_in_water_um2_per_um3": {"400 to 700 nm": 9.6, "700 to 1350 nm": 3.6}, "mean_interband_ε2_from_800_to_2500_nm": 18}, "ground_state": {"method": "r²SCAN", "program": "dft", "energy_above_hull_meV_per_atom": 145, "magnetic_order": "none"}, "notes_on_the_results": {"notes": ["The free electrons' plasma energy is 2.04 eV (2.3 at 28° from a, 2.2 at 20° from c and 1.6 along b). The plasmon is given for light polarised in the direction in which the crystal conducts best. That polarisation's ε₁ first rises through zero at 0.40 eV, but with an ε₂ of 37 that is too damped to count as a plasmon. That polarisation has no plasmon up to 18 eV.", "Up to 8 eV, the mean ε₂ of the transitions between bands has a local peak of 22 at 2.0 eV. For light polarised in the direction in which the crystal conducts best, the ε₂ of the transitions between bands is already over 1 at 0.3 eV, the lowest energy that is looked at, so no onset is given.", "At 633 nm, by axis, ε is 13 + 28i at 30° from a, 13 + 13i along b and 17 + 24i at 22° from c. Depending on the polarisation, the reflectance runs from 42 to 55%, a contrast of 13 points.", "The absorption of a small sphere of it in water has no strong, clear peak between 0.5 and 5 eV, but rises to 40 μm² per μm³ by 5 eV. The sphere's plasmon needs ε₁ near −3.5 and a small ε₂.", "From 3.79 eV to 5.01 eV, ε₁ is negative for one polarisation and positive for another, and that is the widest of several such stretches. But to count as hyperbolic it has to be larger in size than ε₂ in both, and no such range is 0.05 eV wide. Within that stretch it comes nearest at 4.27 eV, where ε is −4.0 + 16i perpendicular to the bc plane and 4.2 + 16i along b."]}, "run_times": {"this_property": ["r²SCAN single point with independent-particle optics (10 atoms, 320 k-points, 160-point k-mesh for the optics, 94 bands, k·p interpolation between the k-points): 26 s on 16 vCPUs (AMD EPYC)."]}}